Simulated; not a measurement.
{"material": "amorphous Ta₅₆Ti₂₉Ba₁₅ oxide", "family": "optical oxide films and glasses", "design": {"base": "Ta", "second": "Ba", "second_percent": 15, "third": "Ti", "third_percent": 29, "fourth": null, "fourth_percent": 0}, "nominal_atomic_percent": {"Ba": 4.79, "O": 68.05, "Ta": 17.89, "Ti": 9.27}, "method": "One cell of this glass, which learned potentials quenched from the melt and DFT then relaxed. One cell's values scatter about the glass's. Springs kept the hot anions from pairing. So fast a quench leaves more disorder than a real glass has, and the composition may really crystallise or unmix. VASP then calculated the cells in r²SCAN+rVV10 at one k-point, without spin. A cell counts as relaxed if no force is over 0.15 eV/Å. A learned potential proposes how the ions follow a strain or a field, and directions in which it slides are pinned. That can leave one cell's modulus a fifth too high. The moduli are Voigt's averages, an upper bound. Neighbours are counted within 1.32 times the cation's usual distance to its three nearest anions, and their means are over the cations. The mean bond length averages each kind of bond's median. The formation energy is from the elements' crystals and molecules, whose runs had their own cutoff and k-meshes, with no correction. The electrons' responses are plain r²SCAN's. The spectrum is of independent electrons on a finer mesh, with the empty bands raised by HSE06's shift. Tauc's line is fitted where α is 30,000 to 200,000 per cm, and no gap is given where it ends well below the cells' lowest transitions. The index is at 633 nm, from ε∞ in a finite field, with that spectrum's dispersion.", "check_against_measurements": {"summary": "Against measurements on dense films and bulk glasses of oxides and oxynitrides, this method's mean error, and its root-mean-square error in a change, were: density 1% low and 5% (45 cases); Young's modulus 18% low and 21% (29 cases); index 1% high and 3% (34 cases); dielectric constant κ 3% low and 37% (76 cases); Tauc gap 13% low and 23% (31 cases, and 1 with no value). Over amorphous materials of all sorts, they were 1% high and 2% for 50 bond lengths, and 1% high and 13% for 53 coordination numbers. No formation energy or thermal conductivity was compared.", "properties": {"density": {"bar": "met", "least_change_taken_as_resolved": "12%"}, "Young's modulus": {"bar": "missed, with an error in a change of 21% (23% among films), against a bar of 11% and 64% for predicting no change", "least_change_taken_as_resolved": "26%"}, "refractive index": {"bar": "missed, with an error in a change of 4.1% among films, against a bar of 3.5% and 19% for predicting no change", "least_change_taken_as_resolved": "7%"}, "dielectric constant κ": {"bar": "missed, with an error in a change of 37% (45% among films), against a bar of 15% and 90% for predicting no change", "least_change_taken_as_resolved": "57%"}, "Tauc gap": {"bar": "missed, with an error in a change of 23%, against a bar of 9% and 39% for predicting no change", "least_change_taken_as_resolved": "26%"}, "mean bond length": {"bar": "missed, with an error in a change of 2.7% among films, against a bar of 2% and 22% for predicting no change", "least_change_taken_as_resolved": "4%"}, "mean coordination number": {"bar": "missed, with an error in a change of 13% (15% among films), against a bar of 10% and 69% for predicting no change", "least_change_taken_as_resolved": "17%"}}}, "atoms_in_the_cell": {"Ba": 4, "O": 69, "Ta": 18, "Ti": 10}, "density_g_per_cm3": 6.11, "youngs_modulus_gpa": 65.568, "mean_coordination": 5.875, "mean_bond_length_angstrom": 2.099, "formation_energy_ev_per_atom": -3.149, "static_dielectric_constant": 15.838, "refractive_index": 2.058, "tauc_gap_ev": 4.575, "bulk_modulus_gpa": 58.482, "shear_modulus_gpa": 24.966, "electronic_dielectric_constant": 4.058, "hse06_gap_between_levels_at_gamma_ev": 4.315, "failures": [], "structure_from_the_learned_potential": {"cubic_cell_side_angstrom": 11.444, "positions_angstrom": {"Ba": [[3.196, 6.767, 11.161], [3.646, 0.423, 6.881], [10.041, 5.439, 9.098], [4.818, 2.148, 2.033]], "O": [[8.065, 6.55, 7.739], [9.997, 10.047, 11.399], [3.307, 10.082, 4.712], [6.823, 1.719, 8.225], [0.567, 7.203, 8.327], [0.496, 3.61, 2.155], [2.124, 11.201, 11.26], [6.167, 6.676, 10.182], [6.04, 5.58, 6.143], [9.826, 5.703, 5.819], [4.441, 9.227, 11.337], [6.373, 8.972, 3.344], [7.562, 2.324, 2.397], [11.113, 0.871, 10.658], [10.193, 2.393, 3.778], [1.523, 1.493, 5.396], [0.584, 1.198, 1.739], [8.183, 1.476, 5.899], [10.392, 10.655, 6.216], [1.209, 6.454, 1.421], [1.091, 0.85, 7.789], [4.627, 0.762, 11.28], [9.344, 4.714, 2.152], [4.106, 4.287, 10.899], [6.417, 4.487, 1.385], [7.318, 9.583, 0.665], [7.794, 9.327, 8.15], [0.661, 3.699, 4.899], [0.452, 4.643, 7.153], [9.655, 8.93, 2.778], [3.459, 5.316, 7.02], [2.183, 8.015, 3.133], [7.768, 6.579, 4.351], [5.271, 7.19, 1.312], [2.404, 2.974, 7.753], [8.243, 4.994, 11.228], [2.045, 5.087, 9.351], [7.818, 7.257, 1.613], [8.777, 0.033, 3.774], [2.935, 10.216, 8.921], [0.21, 8.84, 4.317], [1.582, 9.381, 6.642], [9.236, 0.435, 8.686], [4.733, 10.455, 2.225], [4.422, 2.25, 9.091], [8.326, 4.0, 7.288], [0.043, 0.084, 3.864], [9.232, 2.829, 9.448], [5.325, 10.956, 9.187], [3.109, 7.497, 8.184], [8.433, 9.055, 5.156], [1.839, 2.579, 10.874], [3.862, 7.555, 5.355], [2.591, 2.269, 3.138], [10.405, 7.229, 1.012], [10.525, 2.051, 7.137], [9.618, 2.421, 0.575], [1.383, 8.683, 10.47], [0.039, 10.102, 9.009], [5.173, 0.773, 4.246], [8.607, 7.736, 10.337], [7.41, 1.24, 10.899], [5.89, 7.912, 7.427], [0.618, 9.49, 1.411], [5.872, 10.295, 5.912], [11.237, 4.393, 11.325], [7.85, 3.782, 4.692], [1.351, 6.708, 5.739], [11.212, 6.198, 3.459]], "Ta": [[6.794, 6.064, 0.443], [5.684, 9.054, 1.422], [8.483, 1.968, 4.03], [8.511, 2.191, 7.595], [10.203, 10.341, 4.305], [3.024, 3.457, 9.714], [10.9, 0.002, 7.81], [1.715, 8.758, 8.434], [7.896, 5.257, 5.804], [0.351, 7.993, 2.516], [11.169, 5.255, 1.556], [0.884, 2.033, 3.588], [2.247, 8.502, 4.977], [5.828, 1.147, 9.789], [0.196, 2.382, 0.411], [9.033, 8.54, 0.49], [0.535, 10.256, 11.083], [0.897, 2.695, 6.722]], "Ti": [[4.64, 6.625, 6.685], [1.828, 5.889, 7.678], [7.249, 7.62, 8.83], [8.258, 3.692, 1.24], [7.068, 9.175, 6.541], [8.005, 8.12, 3.586], [3.78, 10.686, 10.518], [0.047, 5.491, 5.218], [9.191, 1.376, 10.437], [5.047, 10.527, 4.127]]}}, "structure_relaxed_by_dft": {"cubic_cell_side_angstrom": 11.356, "positions_angstrom": {"Ba": [[3.127, 6.687, 11.052], [3.615, 0.433, 6.802], [9.966, 5.422, 9.036], [4.761, 2.196, 2.015]], "O": [[8.006, 6.588, 7.627], [9.894, 10.119, 11.332], [3.284, 10.044, 4.652], [6.668, 1.919, 8.252], [0.547, 7.182, 8.27], [0.451, 3.563, 2.139], [2.164, 11.162, 11.202], [6.148, 6.706, 10.081], [5.993, 5.607, 6.116], [9.741, 5.722, 5.75], [4.432, 9.055, 11.225], [6.334, 8.86, 3.339], [7.481, 2.267, 2.384], [11.126, 0.921, 10.488], [10.062, 2.312, 3.819], [1.429, 1.417, 5.358], [0.604, 1.149, 1.68], [8.037, 1.411, 5.929], [10.306, 10.587, 6.19], [1.168, 6.403, 1.381], [1.081, 0.923, 7.805], [4.67, 0.668, 11.284], [9.208, 4.647, 2.122], [4.309, 4.349, 10.435], [6.321, 4.355, 1.307], [7.248, 9.549, 0.621], [7.784, 9.345, 8.053], [0.658, 3.664, 4.844], [0.418, 4.625, 7.081], [9.581, 8.843, 2.727], [3.498, 5.268, 7.124], [2.181, 7.952, 3.103], [7.695, 6.431, 4.21], [5.16, 7.002, 1.323], [2.451, 2.998, 7.584], [8.169, 4.935, 11.109], [1.893, 5.006, 9.296], [7.661, 7.257, 1.523], [8.655, 11.325, 3.76], [2.962, 10.172, 8.842], [0.196, 8.735, 4.306], [1.571, 9.362, 6.594], [9.097, 0.435, 8.644], [4.639, 10.22, 2.193], [4.205, 1.922, 9.062], [8.3, 4.023, 7.27], [0.027, 0.04, 3.79], [9.171, 2.802, 9.421], [5.441, 10.758, 9.181], [3.084, 7.458, 8.165], [8.408, 8.903, 5.107], [1.989, 2.686, 10.886], [3.856, 7.528, 5.357], [2.561, 2.223, 3.144], [10.272, 7.166, 0.997], [10.402, 2.05, 7.097], [9.604, 2.358, 0.609], [1.401, 8.672, 10.416], [0.051, 10.059, 8.969], [5.299, 0.75, 4.091], [8.642, 7.755, 10.195], [7.361, 1.335, 10.906], [5.838, 7.935, 7.426], [0.593, 9.443, 1.411], [5.84, 10.229, 5.842], [11.147, 4.349, 11.213], [7.725, 3.712, 4.705], [1.38, 6.646, 5.704], [11.114, 6.128, 3.422]], "Ta": [[6.697, 5.964, 0.392], [5.655, 8.857, 1.41], [8.339, 1.888, 4.048], [8.388, 2.201, 7.594], [10.105, 10.218, 4.297], [3.055, 3.428, 9.51], [10.792, 0.058, 7.778], [1.685, 8.738, 8.393], [7.832, 5.227, 5.769], [0.344, 7.917, 2.483], [11.015, 5.208, 1.541], [0.837, 1.965, 3.535], [2.235, 8.467, 4.944], [5.801, 1.07, 9.772], [0.276, 2.395, 0.369], [8.96, 8.561, 0.466], [0.545, 10.268, 11.03], [0.866, 2.681, 6.657]], "Ti": [[4.604, 6.631, 6.721], [1.812, 5.858, 7.651], [7.243, 7.652, 8.768], [8.162, 3.576, 1.194], [7.035, 9.109, 6.47], [7.965, 7.997, 3.53], [3.779, 10.556, 10.468], [0.053, 5.45, 5.185], [9.133, 1.347, 10.416], [5.044, 10.422, 4.048]]}}, "run_times": ["melt and quench on the learned potential PET-MAD-S 1.6 (with VASP's single points, to correct its pressure), 6 runs (100 to 103 atoms): 4,367 to 10,646 s each on 4 vCPUs (AMD EPYC, Intel Xeon).", "r²SCAN+rVV10 relaxation in VASP, 6 runs (100 to 103 atoms): 562 to 2,664 s each on 16 vCPUs (AMD EPYC, Intel Xeon).", "r²SCAN response to a field in VASP, 4 runs (100 to 101 atoms): 2,208 to 2,983 s each on 16 vCPUs (AMD EPYC).", "r²SCAN+rVV10 force constants in VASP, 4 runs (100 to 101 atoms): 510 to 1,164 s each on 16 vCPUs (AMD EPYC, Intel Xeon).", "r²SCAN+rVV10 elastic constants in VASP, 6 runs (100 to 103 atoms): 1,360 to 2,057 s each on 16 vCPUs (AMD EPYC, Intel Xeon).", "HSE06 levels in VASP, 4 runs (100 to 101 atoms): 368 to 752 s each on 16 vCPUs (AMD EPYC, Intel Xeon).", "r²SCAN optical spectrum in VASP, 4 runs (100 to 101 atoms): 876 to 1,280 s each on 16 vCPUs (AMD EPYC, Intel Xeon).", "r²SCAN response to a field in VASP (again, by damped steps, as the Born charges had missed their sum rule) (101 atoms): 2,784 s on 16 vCPUs (Intel Xeon)."]}